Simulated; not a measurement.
{"formula": "Ba(XeF2)5(AsF6)2", "space_group": "Fmmm", "property": "dielectric response", "method": {"name": "r²SCAN perturbation theory, at 0 K", "program": "dft", "known_error": "In our tests against measurements, in r²SCAN, electronic permittivities of main-group and closed-shell compounds were typically 4% too high (65 crystals), and static ones under 20 were 4% off (85, mostly measured at room temperature)."}, "notes": ["The indices and the reflectance, at normal incidence, hold well below the gap and above the vibrations, and the polarisability is by Clausius and Mossotti's relation. A single permittivity is a mean over directions, and the single index and the reflectance follow from the mean electronic permittivity. The principal indices are listed lowest first, and the birefringence is their spread.", "Tensors have x along a and y in the plane of a and b, and a Born tensor is that of the atom at its site's listed position, with a row for each direction of the field. An element's sites are numbered in the structure's order.", "The listed frequencies are harmonic, at Γ and transverse, with each degenerate set given once. Stability away from Γ wasn't calculated.", "The values leave out spin–orbit coupling.", "The remaining notes are on the crystal's structure and ground state.", "The gap of a halide in r²SCAN is typically 25 to 35% too narrow, by our tests."], "caution": "Some of these results are doubtful; see the notes after them.", "structure": {"cell": {"a": 11.845, "b": 13.784, "c": 13.551}, "sites": [["Ba", "4a", 0, 0, 0], ["As", "8d", 0.25, 0, 0.25], ["Xe", "4b", 0, 0, 0.5], ["Xe", "8c", 0, 0.25, 0.25], ["Xe", "8e", 0.25, 0.25, 0], ["F", "8h", 0, 0.3543, 0], ["F", "16m", 0, 0.1772, 0.1209], ["F", "16n", 0.1295, 0, 0.1749], ["F", "16o", 0.189, 0.1139, 0], ["F", "32p", 0.1889, 0.0892, 0.3228]], "relaxed_in": "r²SCAN", "starting_structure": "a measured one from the Crystallography Open Database"}, "values": {"static_permittivity": 5.68, "electronic_permittivity": 2.27, "ionic_permittivity": 3.41, "refractive_index": 1.51, "principal_refractive_indices": [1.444, 1.501, 1.571], "birefringence": 0.127, "reflectance_below_the_gap": 0.041, "electronic_polarisability_Å3_per_formula_unit": 39.2, "static_permittivity_tensor": [[4.72, 0, 0], [0, 6.92, 0], [0, 0, 5.41]], "electronic_permittivity_tensor": [[2.08, 0, 0], [0, 2.47, 0], [0, 0, 2.25]], "born_charges_e": [{"site": "Ba", "mean": 3.25, "tensor": [[3.17, 0, 0], [0, 3.48, 0], [0, 0, 3.1]]}, {"site": "As", "mean": 3.99, "tensor": [[4.01, 0, -0.13], [0, 4.02, 0], [-0.07, 0, 3.94]]}, {"site": "Xe1", "mean": 1.86, "tensor": [[1.03, 0, 0], [0, 3.51, 0], [0, 0, 1.03]]}, {"site": "Xe2", "mean": 1.95, "tensor": [[1.04, 0, 0], [0, 1.68, 0.79], [0, 1.12, 3.12]]}, {"site": "Xe3", "mean": 2.06, "tensor": [[1.54, 0.97, 0], [0.65, 3.52, 0], [0, 0, 1.13]]}, {"site": "F1", "mean": -0.93, "tensor": [[-0.55, 0, 0], [0, -1.77, 0], [0, 0, -0.48]]}, {"site": "F2", "mean": -1.02, "tensor": [[-0.5, 0, 0], [0, -0.89, -0.56], [0, -0.77, -1.67]]}, {"site": "F3", "mean": -0.96, "tensor": [[-1.16, 0, -0.43], [0, -0.69, 0], [-0.43, 0, -1.01]]}, {"site": "F4", "mean": -1.09, "tensor": [[-0.88, -0.69, 0], [-0.7, -1.89, 0], [0, 0, -0.49]]}, {"site": "F5", "mean": -0.88, "tensor": [[-0.77, 0.22, 0.18], [0.21, -1.0, -0.28], [0.18, -0.28, -0.86]]}], "infrared_active_frequencies_cm-1": [23, 27, 34, 37, 40, 40, 41, 51, 54, 65, 66, 68, 71, 75, 82, 94, 98, 109, 203, 205, 217, 217, 223, 223, 225, 232, 238, 240, 242, 245, 375, 379, 381, 388, 395, 464, 480, 498, 502, 523, 644, 658, 691, 692, 694], "permittivity_that_each_adds": [0.04, 0.0, 0.0, 0.48, 0.06, 0.12, 0.08, 0.26, 0.12, 0.21, 0.11, 0.02, 0.01, 0.11, 0.02, 0.3, 0.34, 0.18, 0.12, 0.03, 0.06, 0.03, 0.0, 0.04, 0.03, 0.0, 0.01, 0.01, 0.0, 0.0, 0.0, 0.03, 0.07, 0.04, 0.0, 0.05, 0.09, 0.02, 0.03, 0.1, 0.04, 0.03, 0.02, 0.02, 0.04], "other_optical_frequencies_cm-1": [9, 30, 35, 43, 48, 59, 65, 68, 76, 79, 81, 83, 91, 114, 121, 134, 135, 140, 142, 202, 217, 241, 253, 355, 355, 357, 357, 360, 362, 384, 494, 497, 502, 507, 511, 546, 567, 572, 573, 670, 670, 694], "highest_polar_longitudinal_frequency_cm-1": 718}, "ground_state": {"method": "r²SCAN", "program": "dft", "energy_above_hull_meV_per_atom": 0, "magnetic_order": "none"}, "notes_on_the_results": {"notes": ["Of the 3.41 that the ions add to the mean permittivity, 0.48 comes from the vibration at 37 cm⁻¹ (kinetic energy 53% Xe, 31% Ba and 15% F), 0.34 from that at 98 cm⁻¹ (37% F, 28% Ba, 19% As and 17% Xe) and 0.30 from that at 94 cm⁻¹ (48% Ba and 41% Xe). The polar vibrations' mean frequency, weighted by what each adds and taken over inverse squares, is 62 cm⁻¹. That leaves out those under 37 cm⁻¹, which together add only 0.05.", "The lowest optical vibration's kinetic energy is 100% F, and the highest one's 69% F and 31% As.", "The lowest frequency is too near zero to tell whether the crystal would distort, since for such a vibration a real one under 20 cm⁻¹ can't be told from an imaginary one.", "The structure's symmetry forbids piezoelectricity."]}, "run_times": {"this_property": ["r²SCAN DFPT Γ-point phonons, permittivity and Born charges with their ground state (30 atoms, 16 k-points, further k-points of its own for the field's response): 99 s on 16 vCPUs (Intel Xeon)."]}}